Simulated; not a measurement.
{"formula": "Y3Au2Al3", "space_group": "P-62m", "property": "optical response and colour of a metal", "method": {"name": "r²SCAN", "program": "dft", "known_error": "In our tests on 21 metals, its reflectance near 633 nm missed the measured one by 4 percentage points in the median, but by 19 to 28 in copper, TiN and AuAl₂, and in an earlier test by 38 in VN."}, "notes": ["The spectrum is that of independent particles, without local fields or spin–orbit coupling. The free electrons' damping isn't calculated, but taken as 0.1 eV. The transitions between bands are smeared by 0.1 eV, and their lifetimes, which would smooth peaks and dips, are left out.", "A reflectance is a flat surface's at normal incidence, and the colour is that of its mirror reflection in daylight. They and ε are means over polarisations. The film is free-standing and has that mean ε, and the sunlight is AM1.5G. The sphere is far smaller than the wavelength, and a value for a range is a mean over photon energy. The dip is the lowest clear local minimum from 390 to 750 nm, and its place is only rough.", "r²SCAN puts the filled d bands of Au too high, so any transitions from them begin too low, in a true metal by some tenths of an eV.", "The lowest plasmon is taken as the first energy at which ε₁ rises through zero with an ε₂ under 2, or under 5 if that zero is sharp. The strongest peak of energy loss can lie far higher. Over 8 eV ε₁ often grazes zero, so the plasmon can be many eV wide, and another zero could have counted. Its energy hasn't been tested against measurement."], "values": {"unscreened_plasma_energy_of_free_electrons_eV": 3.98, "least_unscreened_plasma_energy_over_polarisations_eV": 2.8, "polarisation_of_plasmon_and_onset": "along c", "lowest_plasmon_eV": 13.72, "interband_onset_eV": null, "reflectance_percent": {"450 nm": 49, "550 nm": 58, "633 nm": 66, "650 nm": 68}, "permittivity_at_633_nm": {"ε1": -10, "ε2": 16}, "dip_in_reflectance": {"wavelength_nm": 410, "reflectance_percent": 45}, "interband_ε2": {"0.5 eV": 52, "0.75 eV": 50, "1 eV": 49, "1.25 eV": 38, "1.5 eV": 27, "2 eV": 15, "3 eV": 9.8, "5 eV": 5.8}, "plasmonic_quality_−ε1/ε2_at_633_nm": 0.64, "colour_CIELAB": {"L*": 81, "a*": 1, "b*": 10, "C*": 10}, "sunlight_absorbed_by_an_opaque_piece_percent": 35, "daylight_through_a_10_nm_film_percent": 31, "width_of_hyperbolic_range_eV": 0.0, "absorption_of_a_small_sphere_in_water_um2_per_um3": {"400 to 700 nm": 23, "700 to 1350 nm": 3.8}, "mean_interband_ε2_from_800_to_2500_nm": 44}, "structure": {"cell": {"a": 7.278, "c": 3.915}, "sites": [["Y", "3f", 0.3971, 0, 0], ["Au", "2d", "1/3", "2/3", 0.5], ["Al", "3g", 0.77, 0, 0.5]], "relaxed_in": "r²SCAN", "starting_structure": "a guess, made by putting other elements into a known structure and scaling its cell"}, "ground_state": {"method": "r²SCAN", "program": "dft", "energy_above_hull_meV_per_atom": 132, "magnetic_order": "none"}, "notes_on_the_results": {"notes": ["The free electrons' plasma energy is 3.98 eV (2.8 across c and 5.6 along c). The plasmon is given for light polarised along c, where the crystal conducts best. That polarisation's ε₁ first rises through zero at 3.24 eV, but with an ε₂ of 7.5 that is too damped to count as a plasmon. The lowest zero that is sharp, or has little loss, is the plasmon at 13.72 eV.", "For light polarised along c, the ε₂ of the transitions between bands is already over 1 at 0.3 eV, the lowest energy that is looked at, so no onset is given. A clear window, in which it stays under 1 just above the plasmon, is looked for only where the plasmon lies under 5 eV.", "At 633 nm, depending on the polarisation, it reflects 65% across c and 68% along c, a contrast of 3 points.", "The absorption of a small sphere of it in water has no strong, clear peak between 0.5 and 5 eV, but rises to 86 μm² per μm³ by 5 eV. The sphere's plasmon needs ε₁ near −3.5 and a small ε₂.", "From 0.64 eV to 1.12 eV, ε₁ is negative for one polarisation and positive for another, and that is the widest of several such stretches. But to count as hyperbolic it has to be larger in size than ε₂ in both, and no such range is 0.05 eV wide. Within that stretch it comes nearest at 0.88 eV, where ε is 12 + 49i across c and −39 + 54i along c."]}, "run_times": {"this_property": ["r²SCAN single point with independent-particle optics (8 atoms, 396 k-points, 108 bands, k·p interpolation between the k-points): 79 s on 4 vCPUs (AMD EPYC)."]}}